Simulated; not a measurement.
{"formula": "Y5Mg8Cu5", "space_group": "Pmma", "property": "pair of antisites", "of": {"defect": "Mg and Y on each other's sites", "charge": 0}, "method": {"name": "r²SCAN supercell, relaxed in a fixed cell", "program": "dft", "known_error": "It wasn't checked against measurement; in our tests larger cells changed it by up to 0.52 eV, and may change it by more where the two atoms aren't neighbours or leave their sites."}, "notes": ["Two nearby atoms of unlike elements, from among Cu, Mg and Y, were exchanged in a supercell of 108 atoms that repeats every 8.4 Å, and all atoms were relaxed in the fixed cell.", "An element's sites are numbered in the order in which the structure lists them."], "structure": {"cell": {"a": 26.459, "b": 3.957, "c": 7.421}, "sites": [["Y", "2e", 0.25, 0, 0.1988], ["Y", "4i", 0.106, 0, 0.0747], ["Y", "4i", 0.1496, 0, 0.5726], ["Mg", "2b", 0, 0.5, 0], ["Mg", "2f", 0.25, 0.5, 0.5407], ["Mg", "4i", 0.0238, 0, 0.7004], ["Mg", "4j", 0.0606, 0.5, 0.4044], ["Mg", "4j", 0.1905, 0.5, 0.9044], ["Cu", "2e", 0.25, 0, 0.7819], ["Cu", "4j", 0.0888, 0.5, 0.7844], ["Cu", "4j", 0.167, 0.5, 0.2825]], "relaxed_in": "r²SCAN", "starting_structure": "a calculated one from the Materials Project"}, "values": {"energy_to_exchange_two_nearby_atoms_eV": 0.78}, "ground_state": {"method": "r²SCAN", "program": "dft", "energy_above_hull_meV_per_atom": 1, "magnetic_order": "none"}, "notes_on_the_results": {"notes": ["The cheapest pair that stays exchanged is Mg3–Y3 (3.46 Å), whose exchange takes 0.78 eV.", "The mean distance to the atoms that were nearest to each site goes from 2.70 to 2.75 Å with Y on Mg3's site (2 Cu) and from 3.00 to 2.99 Å with Mg on Y3's site (5 Cu, which end at 2.94 to 3.09 Å).", "A learned potential (PET-OMat) gave DFT its first guesses, and found no other low minimum by pushing the atoms around this pair, leaving aside any in which it goes back. Also relaxed: Mg3–Y2 (3.53 Å), 0.07 eV higher; Mg1–Y3 (5.44 Å), 0.07 eV higher; Mg3–Y1 (7.05 Å), 0.08 eV higher; Mg3–Y1 (7.04 Å), 0.09 eV higher; Mg1–Y2 (3.48 Å), 0.09 eV higher; another Mg1–Y3 (5.44 Å), 0.09 eV higher; Mg3–Y1 (7.28 Å), 0.10 eV higher; Cu1–Mg2 (2.67 Å), 0.11 eV higher; Mg3–Y2 (3.82 Å), 0.14 eV higher; Mg4–Y3 (3.32 Å), 0.16 eV higher; Cu1–Mg5 (2.69 Å), 0.16 eV higher; Cu2–Mg3 (2.70 Å), 0.19 eV higher; and 30 more. Part of that comparison is only on the relaxation's coarser k-points. Cu1–Y1 (3.09 Å), Cu2–Y3 (2.99 Å), Cu1–Y3 (3.08 Å), Cu2–Y2 (2.96 Å), Cu3–Y2 (2.98 Å), Cu3–Y1 (3.02 Å), Cu3–Y3 (2.96 Å), another Cu2–Y3 (2.99 Å) and another Cu3–Y2 (2.98 Å) don't count, since on relaxing one of the two atoms goes back to its own site. Further pairs were relaxed only with that potential, which puts Cu3–Y3 (5.67 Å), Cu3–Y2 (6.51 Å), Cu2–Y1 (5.62 Å) and 5 more higher, though it can misrank them, but can't rule out Cu1–Y2 (4.39 Å)."]}, "run_times": {"this_property": ["The learned potential PET-OMat, relaxations of a supercell with an antisite pair, 2 runs (108 atoms): 2.9 min (15 defect positions) and 3.5 min (46 defect positions) on 16 vCPUs (AMD EPYC).", "r²SCAN relaxation in a fixed cell, 55 runs (108 atoms, 12 k-points): from 93 s (4 steps) to 25 min (19 steps) on 16 vCPUs, summing to 6.4 h.", "r²SCAN single point, 115 runs: from 30 s (36 atoms, 36 k-points) to 42 min (108 atoms, 12 k-points, spin-polarised) on 16 vCPUs, summing to 28 h.", "Together these used 556 vCPU-hours.", "Its runs, timed or not, include those on the perfect crystal."]}}